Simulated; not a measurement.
{"formula": "Hf5MnZn4", "space_group": "P4/mmm", "property": "relaxed structure and formation energy", "method": {"name": "r²SCAN", "program": "dft", "known_error": "On alloys and other crystals with few anions or none in our tests, it missed measured formation enthalpies by 0.05 eV per atom and volumes by 1.5% on average. Its competing phases and elements may have used any of our builds. Put on one zero, their energies agreed within 0.13 meV per atom in nine of ten, but about one magnetic run in fifty ended in another state."}, "notes": ["A learned potential took the relaxation's first steps, and DFT finished it. No distortion of lower symmetry was looked for, except any that an order of spins or orbitals brings, so the crystal may be unstable against one.", "The values with spin–orbit coupling rest on a further run, with no atom moved. All the others leave it out.", "The hull is built from a list of measured and predicted phases of these elements, in the same method. Most of those were relaxed by a learned potential and then loosely by DFT, which in a few left the potential's cell as it was.", "In our tests the cohesive energies of 22 transition metals missed by 0.4 eV per atom on average, and a compound carries its elements' errors in proportion.", "The states at the Fermi level are averaged over about 0.1 eV.", "A label such as Hf1 counts that element's sites, in the structure's order.", "The formation energy is relative to hcp Hf, antiferromagnetic δ-Mn (lower in r²SCAN than its usual form) and hcp Zn.", "Our list of phases has no other structure of this formula, so none was compared."], "structure": {"cell": {"a": 3.244, "c": 16.403}, "sites": [["Hf", "1a", 0, 0, 0], ["Hf", "2g", 0, 0, 0.2037], ["Hf", "2g", 0, 0, 0.4089], ["Mn", "1d", 0.5, 0.5, 0.5], ["Zn", "2h", 0.5, 0.5, 0.1014], ["Zn", "2h", 0.5, 0.5, 0.3052]], "relaxed_in": "r²SCAN", "before_relaxation": {"source": "a calculated one from the Open Quantum Materials Database", "space_group": "P4/mmm", "cell": {"a": 3.255, "c": 16.475}, "sites": [["Hf", "1a", 0, 0, 0], ["Hf", "2g", 0, 0, 0.2037], ["Hf", "2g", 0, 0, 0.4093], ["Mn", "1d", 0.5, 0.5, 0.5], ["Zn", "2h", 0.5, 0.5, 0.1014], ["Zn", "2h", 0.5, 0.5, 0.3048]]}}, "values": {"formation_energy_eV_per_atom": -0.212, "energy_above_hull_meV_per_atom": 19, "cohesive_energy_eV_per_atom": 4.31, "band_gap_eV": 0.0, "states_at_fermi_level_per_eV_per_atom": 0.32, "unenhanced_sommerfeld_coefficient_mJ_per_K2_per_mol_of_atoms": 0.74, "density_g_per_cm3": 11.63, "volume_Å3_per_atom": 17.26, "magnetic_order": "none", "formation_energy_with_spin_orbit_eV_per_atom": -0.216, "band_gap_with_spin_orbit_eV": 0.0, "states_at_fermi_level_with_spin_orbit_per_eV_per_atom": 0.32, "dimensions_of_bonding": 3, "is_polar": false, "nearest_neighbours_Å": {"Hf–Mn": 2.74, "Hf–Zn": 2.83}, "neighbours": {"Hf1": "8 Zn at 2.83 Å and 6 Hf (4 at 3.24 and 2 at 3.34 Å)", "Hf2": "8 Zn (4 at 2.83 and 4 at 2.84 Å) and 6 Hf (4 at 3.24, 1 at 3.34 and 1 at 3.37 Å)", "Hf3": "4 Mn at 2.74 Å, 4 Zn at 2.86 Å and 6 Hf (1 at 2.99, 4 at 3.24 and 1 at 3.37 Å)", "Mn": "8 Hf at 2.74 Å and 2 Zn at 3.19 Å", "Zn1": "8 Hf (4 at 2.83 and 4 at 2.84 Å) and 6 Zn (4 at 3.24, 1 at 3.33 and 1 at 3.34 Å)", "Zn2": "8 Hf (4 at 2.83 and 4 at 2.86 Å), 1 Mn at 3.19 Å and 4 Zn at 3.24 Å"}, "shortest_distances_of_other_pairs_Å": {"Mn–Mn": 3.24}, "lowest_mixture_of_other_formulas": [{"formula": "Hf6Zn7", "space_group": "R-3m", "share_of_atoms": 0.569, "formation_energy_eV_per_atom": -0.256, "structure_is_from": "OQMD"}, {"formula": "Hf2Zn", "space_group": "I4/mmm", "share_of_atoms": 0.281, "formation_energy_eV_per_atom": -0.202, "structure_is_from": "the Materials Project"}, {"formula": "HfMn2", "space_group": "P6_3/mmc", "share_of_atoms": 0.15, "formation_energy_eV_per_atom": -0.192, "structure_is_from": "the Materials Project"}], "energy_above_that_mixture_meV_per_atom": 19}, "notes_on_the_results": {"notes": ["The relaxed crystal is itself among the listed phases, one from OQMD.", "This is the lowest state found from 11 collinear starts. With the two compared states relaxed and with the full k-points, this state lies 152 meV per Mn below parallel spins."]}, "run_times": {"relaxation_and_ground_state": ["The learned potential PET-OMat, first guess at the structure, which DFT may not use (10 atoms): 11 s on 4 vCPUs (AMD EPYC).", "r²SCAN single point, 7 runs: from 13 s (10 atoms, 256 k-points, light settings) to 82 s (20 atoms, 128 k-points, spin-polarised, light settings) on 4 vCPUs, summing to 3.7 min.", "r²SCAN single point, 7 runs (spin-polarised, light settings): from 18 s (20 atoms, 128 k-points) to 80 s (40 atoms, 64 k-points) on 16 vCPUs (AMD EPYC), summing to 3.7 min.", "r²SCAN relaxation (10 atoms, 256 k-points, 5 steps): 34 s on 4 vCPUs (Intel Xeon Platinum 8375C).", "r²SCAN relaxation (10 atoms, 256 k-points, spin-polarised, 6 steps): 22 s on 16 vCPUs (AMD EPYC).", "r²SCAN single point, 4 runs (10 atoms, spin-polarised, light settings): from 32 s (162 k-points) to 1.9 min (256 k-points) on 4 vCPUs, summing to 4.0 min.", "r²SCAN single point with band energies (10 atoms, 288 k-points, bands at 141 k-points): 46 s on 4 vCPUs (Intel Xeon Platinum 8488C).", "r²SCAN single point with density of states (10 atoms, 98 k-points, 784-point k-mesh for the density of states): 15 s on 4 vCPUs (AMD EPYC 9R45).", "r²SCAN+SOC single point with density of states (10 atoms, 98 k-points, 784-point k-mesh for the density of states): 15 s on 16 vCPUs (AMD EPYC).", "Together these used 1.8 vCPU-hours."]}}